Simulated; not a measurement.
{"formula": "Ti4Ta2Si3C3", "space_group": "C2/c", "property": "electric field gradients and quadrupole couplings", "method": {"name": "r²SCAN", "program": "dft", "known_error": "In our tests on 74 crystals, 83 quadrupole couplings of various elements lay typically 10% from the measured ones, and within 25% four times in five, though small ones can be far off."}, "notes": ["The gradients are for atoms at rest. Vzz is the tensor's principal value of largest size. A coupling is the size of eQVzz/h, for the isotope's tabulated quadrupole moment Q (Stone, IAEA, INDC(NDS)-0833, 2021). A site's number counts its element's sites in the structure's order.", "Spin–orbit coupling is left out, which can move the gradients at and beside Ta. In our tests it moved some heavy elements' by next to nothing, and Bi's in Bi₂Se₃ by over half."], "values": {"sites": {"Ti1": {"Vzz_1e21_V_per_m2": 0.69, "asymmetry": 0.69, "Vzz_axis": "at 61° to its shortest bond (to C)", "isotope": "49Ti", "quadrupole_coupling_size_MHz": 4.11, "highest_NQR_line_MHz": 0.837}, "Ti2": {"Vzz_1e21_V_per_m2": 0.69, "asymmetry": 0.65, "Vzz_axis": "at 62° to its shortest bond (to C)", "isotope": "49Ti", "quadrupole_coupling_size_MHz": 4.11, "highest_NQR_line_MHz": 0.841}, "Ta": {"Vzz_1e21_V_per_m2": 5.89, "asymmetry": 0.29, "isotope": "181Ta", "quadrupole_coupling_size_MHz": 451, "highest_NQR_line_MHz": 95.9}, "Si1": {"Vzz_1e21_V_per_m2": -7.5, "asymmetry": 0.12}, "Si2": {"Vzz_1e21_V_per_m2": -7.55, "asymmetry": 0.12}, "C1": {"Vzz_1e21_V_per_m2": -0.25, "asymmetry": 0.53}, "C2": {"Vzz_1e21_V_per_m2": 0.14, "asymmetry": 0.5}}}, "structure": {"cell": {"a": 9.211, "b": 5.319, "c": 13.15, "beta": 103.53}, "sites": [["Ti", "8f", 0.1142, 0.082, 0.0926], ["Ti", "8f", 0.2184, 0.0841, 0.4074], ["Ta", "8f", 0.0519, 0.4159, 0.9037], ["Si", "4e", 0, 0.9336, 0.25], ["Si", "8f", 0.1751, 0.4084, 0.2499], ["C", "4c", 0.25, 0.25, 0], ["C", "8f", 0.0835, 0.2496, 0.5]], "relaxed_in": "r²SCAN", "starting_structure": "a calculated one from the Open Quantum Materials Database"}, "ground_state": {"method": "r²SCAN", "program": "dft", "energy_above_hull_meV_per_atom": 42, "magnetic_order": "none"}, "notes_on_the_results": {"notes": ["At Ta, Si1, Si2, C1 and C2, a coarser mesh of k-points may change the gradient by up to a quarter, or by 0.04 × 10²¹ V/m² where it is small."]}, "run_times": {"this_property": ["r²SCAN single point with electric field gradients, 2 runs (24 atoms): 21 s (288 k-points) and 32 s (676 k-points) on 16 vCPUs (AMD EPYC)."]}}